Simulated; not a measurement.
{"material": "amorphous TiO₂", "defect": "interstitial Al", "method": "These results are calculated by density functional theory, in the hybrid HSE06 unless a key names another functional. The film is modelled by 6 periodic cells, with no surface, which were chosen from 8 for a low energy and a wide gap. First the learned potential PET-MAD-S 1.6 quenched them from the melt at about 50 K/ps, with springs to keep hot anions from pairing. r²SCAN then aged each by keeping whichever of over 100 local disturbances lowered it, and r²SCAN+rVV10 relaxed it to zero stress. Plain r²SCAN then relaxed its atoms once more. Each site is a random hollow of a cell. The film only relaxes about the defect, and isn't melted or annealed with it, so an impurity that was there during growth may be bonded otherwise. The search can move the defect by a bond or more, and to another place at each charge. Our plane-wave PAW DFT code relaxed each charge at fixed volume and spin, first in r²SCAN (500 eV) from distorted starts and from the neighbouring charges' structures, and then in HSE06 (450 eV) from the best of those, at Γ. Spin–orbit coupling and zero-point motion are left out. Charged cells have Kumagai and Oba's correction, and vertical levels that of Gake et al., both in our own code, with the film's dielectric constants from perturbation theory in r²SCAN, at Γ in one to three of its cells.", "known_error": "In our tests, mostly on vacancies, H and main-group guests in oxides and nitrides, a site's thermodynamic level in HSE06 moved by 0.05 eV in VASP at the same structures (root mean square), by 0.2 in a cell four times as large, and by 0.2 with 60% more starts, which moved a mean of six sites by 0.1. Most hardly moved, and a few by 1 eV or more. Those starts moved HSE06's vertical levels by 0.4 eV, and formation energies in both HSE06 and r²SCAN by 0.2, apart from two sites in Si₃N₄. Where we compared them, HSE06's gaps of such cells lay from about 1.5 eV under measured ones (SiO₂ and AlN) to about 1 over (Nb₂O₅), so whether a level near an edge is in a real film's gap isn't settled.", "check_against_measurements": "In HSE06, eleven vertical levels in amorphous oxides were 0.9 eV from measured absorption, photoemission and detrapping energies (root mean square), which misses our bar of 0.6, though an absorption also has the attraction that these leave out. The error in a change was 1.2 eV, against 2.1 for predicting none. HSE06's thermodynamic levels in two silicate glasses failed against redox potentials in melts: under 80% of pairs were in order, and changes were worse than predicting none. A melt compensates each charge and these cells don't, and the errors follow the defect's charge, by about 1 eV for each unit.", "definitions": "A level is the Fermi level at which two relaxed charges are equal in energy, whatever barrier lies between them. A vertical level keeps the atoms of its first charge, and has no attraction between electron and hole. Each method's edges are its own highest filled and lowest empty levels of the same cell with nothing added. They can be tail states, and they and the film's own traps can lie on the miscoordinated atoms that a fast quench leaves. U is the level at which a charge gains an electron less that at which it loses one. It is given only at sites where every carrier is on or beside the defect, and the spin on the Al changes in both steps with no bond between anions made or broken, so its mean needn't be the difference of the mean levels. A carrier counts as spread if under about half of it lies in a sphere of 15 atoms' volume. So small a cell can't hold a shallow, hydrogen-like state. A state with no unpaired electron is spin-restricted. Each method has its own state of each charge, which is the lowest that it found, except that one with a spread carrier has to be 0.7 eV lower to count, and one with a carrier trapped elsewhere 0.5 eV. Charges that weren't tried can be lower, as the film itself can trap further carriers. A bond is any contact within 0.45 Å of the covalent radii's sum that no third atom bridges at over 80°. Formation energies have the Fermi level at the method's own valence edge, and exchange atoms with fcc Al. They leave out what the glass itself gained, where undoing the defect shows a gain. If the Al held all the change, its formal valence would be the charge. An atom's spin or share is that in its Voronoi cell.", "charges_tried": ["+3", "+2", "+1"], "site": "1 of 6", "place_angstrom": [4.42, 8.62, 8.52], "the_host_cells_atoms_by_number_of_bonds_in_r2scan": {"O": {"2": 14, "3": 55, "4": 3}, "Ti": {"4": 1, "5": 11, "6": 22, "7": 2}}, "structure_before_relaxing_made_from_the_r2scan_host": {"lattice_angstrom": [[10.664, 0.099, 0.021], [0.099, 10.546, 0.112], [0.021, 0.118, 11.075]], "positions_angstrom": {"O1": [8.8, 3.4, 10.56], "O2": [9.72, 7.33, 10.16], "O3": [4.75, 6.49, 8.78], "O4": [3.1, 1.81, 10.62], "O5": [5.94, 9.86, 2.09], "O6": [5.13, 2.06, 8.07], "O7": [6.82, 10.5, 8.27], "O8": [3.29, 4.92, 2.75], "O9": [7.16, 10.32, 5.16], "O10": [10.29, 5.09, 1.02], "O11": [1.79, 2.48, 8.04], "O12": [2.86, 7.14, 7.31], "O13": [4.77, 0.85, 5.67], "O14": [10.26, 10.37, 5.11], "O15": [7.7, 7.9, 4.35], "O16": [4.46, 7.49, 2.28], "O17": [3.17, 9.18, 0.49], "O18": [6.52, 1.99, 11.0], "O19": [8.03, 10.03, 11.21], "O20": [10.56, 7.24, 7.83], "O21": [1.97, 7.42, 9.89], "O22": [2.68, 9.36, 2.98], "O23": [3.44, 0.05, 8.22], "O24": [3.84, 6.53, 4.94], "O25": [1.55, 10.35, 9.68], "O26": [4.18, 1.03, 3.21], "O27": [5.15, 9.0, 4.48], "O28": [8.65, 10.0, 3.05], "O29": [1.54, 6.83, 1.8], "O30": [9.84, 3.79, 7.91], "O31": [1.67, 1.27, 3.7], "O32": [7.6, 3.96, 4.65], "O33": [9.68, 2.14, 3.57], "O34": [9.09, 7.87, 1.73], "O35": [2.23, 4.7, 11.14], "O36": [9.08, 6.11, 3.54], "O37": [8.79, 5.57, 6.03], "O38": [9.51, 9.46, 8.94], "O39": [1.17, 9.17, 7.6], "O40": [0.3, 9.16, 2.86], "O41": [4.83, 3.27, 4.34], "O42": [8.1, 3.45, 1.87], "O43": [4.47, 4.78, 6.66], "O44": [0.3, 9.07, 0.34], "O45": [8.47, 1.62, 6.17], "O46": [6.2, 7.94, 11.08], "O47": [2.41, 3.32, 5.16], "O48": [3.74, 4.14, 9.2], "O49": [6.92, 1.63, 3.42], "O50": [5.19, 10.28, 10.47], "O51": [0.47, 2.68, 10.43], "O52": [5.61, 3.86, 1.54], "O53": [7.49, 5.64, 0.33], "O54": [6.21, 4.44, 9.73], "O55": [10.56, 7.53, 4.98], "O56": [2.18, 8.62, 5.2], "O57": [6.32, 6.72, 5.97], "O58": [9.71, 1.13, 1.04], "O59": [5.24, 8.75, 7.02], "O60": [1.5, 4.92, 8.7], "O61": [6.12, 5.5, 3.34], "O62": [4.41, 6.05, 11.19], "O63": [0.78, 4.79, 3.56], "O64": [0.85, 3.05, 1.94], "O65": [8.29, 8.88, 6.92], "O66": [8.31, 1.38, 9.09], "O67": [10.45, 3.67, 5.52], "O68": [1.2, 5.61, 6.14], "O69": [10.38, 1.09, 7.86], "O70": [7.39, 6.85, 8.74], "O71": [2.15, 0.57, 5.9], "O72": [7.06, 3.81, 7.34], "Ti73": [9.82, 2.92, 1.1], "Ti74": [3.1, 5.91, 9.79], "Ti75": [6.64, 3.42, 3.13], "Ti76": [5.33, 3.8, 8.12], "Ti77": [3.32, 10.65, 10.24], "Ti78": [4.73, 5.55, 1.94], "Ti79": [8.93, 7.76, 8.34], "Ti80": [7.44, 5.97, 4.61], "Ti81": [0.98, 4.05, 7.27], "Ti82": [3.41, 1.68, 4.71], "Ti83": [3.72, 8.1, 3.95], "Ti84": [9.38, 8.11, 3.58], "Ti85": [5.81, 10.7, 3.7], "Ti86": [1.64, 8.59, 1.57], "Ti87": [0.62, 2.85, 3.87], "Ti88": [0.65, 8.61, 9.5], "Ti89": [4.6, 6.89, 6.95], "Ti90": [1.29, 10.05, 4.34], "Ti91": [9.83, 2.5, 9.2], "Ti92": [6.24, 6.41, 10.04], "Ti93": [1.54, 0.41, 7.6], "Ti94": [1.39, 4.95, 1.73], "Ti95": [1.28, 7.54, 6.52], "Ti96": [9.12, 6.42, 0.58], "Ti97": [3.77, 4.58, 4.9], "Ti98": [5.05, 0.29, 7.38], "Ti99": [10.35, 5.62, 4.93], "Ti100": [9.4, 9.91, 1.3], "Ti101": [5.06, 8.83, 0.93], "Ti102": [8.68, 0.77, 4.37], "Ti103": [2.23, 3.2, 9.84], "Ti104": [8.46, 3.6, 6.33], "Ti105": [6.75, 8.65, 5.86], "Ti106": [7.0, 3.58, 0.18], "Ti107": [6.84, 0.49, 10.09], "Ti108": [8.76, 10.77, 7.73], "Al109": [4.42, 8.62, 8.52]}}, "gap_in_hse06_ev": 4.27, "gap_in_r2scan_ev": 3.01, "levels": [{"charges": "+3/+2", "above_valence_edge_in_hse06_ev": 3.35, "below_conduction_edge_in_hse06_ev": 0.92, "above_valence_edge_in_r2scan_ev": 2.79, "notes_on_hse06": ["Here a carrier lies mainly on the film's atoms beyond the defect's first neighbours at charge +2, in a trap that the film has anyway or that the defect made."]}, {"charges": "+2/+1", "above_valence_edge_in_hse06_ev": 3.55, "below_conduction_edge_in_hse06_ev": 0.72, "above_valence_edge_in_r2scan_ev": 2.92, "notes_on_hse06": ["Here a carrier lies mainly on the film's atoms beyond the defect's first neighbours at charge +2 and +1, in a trap that the film has anyway or that the defect made."]}], "states_in_hse06": [{"charge": "+3", "unpaired_electrons": 0, "lowest_of_the_charges_tried_at_fermi_levels": "below 3.35 eV", "formation_energy_in_r2scan_ev": -10.51, "correction_included_in_hse06_ev": 0.73, "bonds_of_the_added_Al": "O at 1.85, O at 1.86, O at 1.92, O at 1.92, O at 1.97, O at 1.97 Å", "unpaired_electrons_tried_in_either_method": [0], "starts": {"HSE06": 1, "r²SCAN": 9}, "largest_force_ev_per_angstrom": 0.038, "relaxed_positions_of_atoms_that_moved_over_0.15_angstrom": {"O3": [4.76, 6.35, 8.67], "O5": [5.96, 9.83, 1.94], "O6": [5.27, 2.02, 8.68], "O12": [3.01, 7.39, 7.19], "O13": [4.77, 1.46, 6.13], "O18": [6.63, 2.01, 11.16], "O26": [4.25, 0.81, 3.55], "O27": [5.22, 8.9, 4.34], "O31": [1.62, 1.18, 3.84], "O39": [1.37, 9.17, 7.6], "O41": [4.89, 3.31, 4.19], "O43": [4.39, 4.64, 6.59], "O46": [6.12, 7.97, 10.88], "O47": [2.43, 3.24, 5.02], "O56": [2.33, 8.64, 5.27], "O57": [6.23, 6.81, 6.04], "O59": [5.0, 9.21, 6.82], "O71": [2.38, 0.37, 6.04], "Ti76": [5.33, 3.73, 8.28], "Ti82": [3.42, 1.59, 4.92], "Ti85": [5.97, 10.62, 3.54], "Ti89": [4.56, 6.42, 6.76], "Ti93": [1.4, 0.59, 7.78], "Ti97": [3.73, 4.5, 4.64], "Ti98": [5.12, 0.51, 7.58], "Ti105": [6.63, 8.75, 5.87], "Al109": [3.16, 9.22, 6.9]}}, {"charge": "+2", "unpaired_electrons": 1, "carriers": "some trapped elsewhere in the film", "lowest_of_the_charges_tried_at_fermi_levels": "above 3.35 eV and below 3.55 eV", "formation_energy_in_r2scan_ev": -7.72, "correction_included_in_hse06_ev": 0.5, "bonds_of_the_added_Al": "O at 1.84, O at 1.87, O at 1.91, O at 1.92, O at 1.97, O at 1.97 Å", "atoms_with_most_spin": [{"atom": "Ti74", "spin": 0.84, "from_the_added_atom_angstrom": 4.4, "bonds": "O at 1.97, O at 2.00, O at 2.05, O at 2.09, O at 2.15, O at 2.19 Å"}], "other_minima": [{"uncorrected_energy_over_this_in_hse06_ev": 0.37, "unpaired_electrons": 1}], "unpaired_electrons_tried_in_either_method": [1], "starts": {"HSE06": 2, "r²SCAN": 16}, "largest_force_ev_per_angstrom": 0.045, "relaxed_positions_of_atoms_that_moved_over_0.15_angstrom": {"O3": [4.85, 6.31, 8.62], "O5": [5.96, 9.82, 1.94], "O6": [5.34, 1.99, 8.7], "O12": [3.02, 7.37, 7.23], "O13": [4.75, 1.49, 6.16], "O15": [7.76, 7.93, 4.49], "O18": [6.65, 2.01, 11.18], "O26": [4.27, 0.82, 3.57], "O27": [5.23, 8.89, 4.34], "O31": [1.61, 1.15, 3.84], "O39": [1.37, 9.17, 7.61], "O41": [4.94, 3.35, 4.17], "O43": [4.38, 4.61, 6.57], "O46": [6.12, 7.98, 10.84], "O47": [2.45, 3.22, 4.99], "O56": [2.34, 8.62, 5.29], "O59": [5.0, 9.21, 6.82], "O61": [6.22, 5.61, 3.3], "O62": [4.54, 5.97, 11.16], "O71": [2.38, 0.34, 6.04], "Ti76": [5.34, 3.72, 8.29], "Ti82": [3.4, 1.57, 4.94], "Ti83": [3.8, 8.01, 3.85], "Ti85": [5.98, 10.62, 3.54], "Ti89": [4.57, 6.39, 6.77], "Ti93": [1.39, 0.59, 7.79], "Ti97": [3.74, 4.5, 4.6], "Ti98": [5.12, 0.5, 7.59], "Ti105": [6.62, 8.74, 5.87], "Al109": [3.16, 9.21, 6.92]}}, {"charge": "+1", "unpaired_electrons": 2, "carriers": "some trapped elsewhere in the film", "lowest_of_the_charges_tried_at_fermi_levels": "above 3.55 eV", "formation_energy_in_r2scan_ev": -4.8, "correction_included_in_hse06_ev": 0.25, "bonds_of_the_added_Al": "O at 1.84, O at 1.87, O at 1.91, O at 1.92, O at 1.97, O at 1.97 Å", "atoms_with_most_spin": [{"atom": "Ti108", "spin": 0.85, "from_the_added_atom_angstrom": 5.3, "bonds": "O at 2.00, O at 2.00, O at 2.00, O at 2.07, O at 2.13, O at 2.15 Å"}, {"atom": "Ti74", "spin": 0.85, "from_the_added_atom_angstrom": 4.4, "bonds": "O at 1.95, O at 2.01, O at 2.06, O at 2.08, O at 2.17, O at 2.21 Å"}], "other_minima": [{"uncorrected_energy_over_this_in_hse06_ev": 0.99, "unpaired_electrons": 0}], "unpaired_electrons_tried_in_either_method": [0, 2], "starts": {"HSE06": 2, "r²SCAN": 32}, "largest_force_ev_per_angstrom": 0.04, "relaxed_positions_of_atoms_that_moved_over_0.15_angstrom": {"O3": [4.86, 6.3, 8.61], "O5": [5.97, 9.82, 1.95], "O6": [5.34, 1.98, 8.68], "O12": [3.02, 7.36, 7.23], "O13": [4.76, 1.46, 6.14], "O18": [6.65, 2.0, 11.17], "O26": [4.28, 0.82, 3.56], "O27": [5.23, 8.9, 4.33], "O31": [1.61, 1.15, 3.84], "O39": [1.37, 9.16, 7.6], "O41": [4.94, 3.36, 4.17], "O43": [4.36, 4.62, 6.56], "O46": [6.11, 7.98, 10.85], "O47": [2.44, 3.21, 4.98], "O56": [2.34, 8.62, 5.28], "O59": [4.99, 9.18, 6.81], "O61": [6.23, 5.62, 3.27], "O62": [4.53, 5.96, 11.15], "O65": [8.17, 8.78, 6.93], "O71": [2.38, 0.33, 6.03], "O72": [6.94, 3.79, 7.25], "Ti76": [5.32, 3.71, 8.29], "Ti82": [3.41, 1.56, 4.93], "Ti83": [3.8, 8.02, 3.84], "Ti85": [5.99, 10.61, 3.55], "Ti89": [4.57, 6.39, 6.77], "Ti91": [9.69, 2.55, 9.22], "Ti93": [1.39, 0.58, 7.77], "Ti95": [1.19, 7.4, 6.5], "Ti97": [3.72, 4.5, 4.6], "Ti98": [5.14, 0.48, 7.58], "Al109": [3.15, 9.2, 6.92]}}]}